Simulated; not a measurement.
{"step": "Ru(tmm)* + O* → Ru* + CH2C(CH2)CH2O*", "abbreviations": {"tmm": "trimethylenemethane, C4H6"}, "face": "Ru(0001)", "about": "Part of a network of reactions for the thermal atomic layer deposition of Ru on itself. The slab was cut from the crystal at rev-vdW-DF2's lattice (a = 2.711, c = 4.276 Å), and is 6.4 Å thick, with its lowest 50% of atoms held. In rev-vdW-DF2's tests of this slab with Cl, CO and an adatom, a finer k-mesh than the energies' moved an energy of adsorption by up to 0.01 eV (0.5%), a wider cell (where the site was the same) by 0.01 eV (0.6%), and more held layers by 0.07 eV (3.3%), where the percentages are of those energies' mean size.", "method": "Plane-wave PAW DFT in our DFT code. rev-vdW-DF2 made the structures and vibrations, from starts that learned potentials proposed, and r²SCAN+rVV10, optB88-vdW and RPBE are single points on those structures. optB88-vdW is close kin to rev-vdW-DF2, so their agreement shows little, and RPBE has no dispersion, so it binds large fragments too weakly. A star marks what is adsorbed. Each fragment is alone in its cell on a clean face, where a film that grows is crowded and rough. Energies are electronic, with no zero-point energy unless they say so. The slab is Ru64, with its lowest 32 atoms held, in a cell of 1.02 nm² by 25 Å, with a dipole correction. Its k-mesh is 2×2 shifted for structures and 3×3 shifted for energies, which are extrapolated from a Gaussian smearing of 0.2 eV. Each energy had a search for lower electronic states. rev-vdW-DF2's also tested for a magnet, and the other methods have spin only where it found one. Wavenumbers are with the slab held still, so by the reduced mass the stretch of a bond to one of its atoms is too low, by up to about half where that atom is much the lighter. Reactants and products are each at their lowest found, and apart, from runs that aren't among those timed here. Atoms count as bonded within 1.22 times the sum of their covalent radii plus 0.1 Å, and hollows of different stacking aren't told apart.", "search": "The learned potential PET-MAD began 64 scans, and refined the lowest. Another learned potential climbed from 32 copies of the lowest tops. DFT tried 2 of the lowest paths, and a lower one may exist. Moves between sites and conformers are taken to be faster than the step. One calculator jumped between all these structures, which is the likely cause of any warning on its trajectory's energy.", "known_errors": ["Against 15 barriers of small molecules on Ru, Rh, Ir and NiAl, derived from measurements (three are those of functionals that match molecular beams, one of them RPBE), the mean absolute error was 0.41 eV (46% of the mean size) in rev-vdW-DF2, 0.50 (55%) in r²SCAN+rVV10, 0.35 (39%) in optB88-vdW and 0.16 (18%) in RPBE. On average rev-vdW-DF2 put the 7 from the gas 0.56 eV (77%) too low, the 5 splittings on the surface 0.29 eV (31%) too low and the 3 recombinations 0.28 eV (22%) too high. In rev-vdW-DF2, 29 differences between them of over 0.2 eV (0.87 on average) were 58% off, and 86% had the right sign. So rev-vdW-DF2 missed our pass mark (0.2 eV and 25%, with differences under 50% off and 85% right in sign). RPBE met it. Trends between faces are barely tested. No measured case had a halogen, a precursor or a large ligand, or was on Mo or a silicide.", "In all 26 whole reactions that were checked against tabulated enthalpies (of metal halides, carbonyls and RuO₄), all four methods put the way from the gaseous precursor to the film too far uphill, by a mean 1.6 to 1.9 eV a molecule (47% to 57% of the mean size). Their spread doesn't show this error, and how it's shared among the steps is unknown.", "A random 162 steps were searched again on PET-MAD alone, about three times as hard and from another seed. In rev-vdW-DF2 its top was over 0.1 eV lower (about 14% of a typical barrier) in 24, and that much higher in 11. Only 10 of the lower ones were converged saddles that lead to the products, and those were at most 0.5 eV lower.", "As a test of the program alone, VASP made r²SCAN+rVV10 single points on the same structures for 1099 steps of smaller fragments without spin. Its barriers differed from our DFT code's by a mean 0.004 eV (0.6% of their mean size), and by at most 0.03."], "outcome": "The top is a saddle that was converged on DFT's forces, with a negative curvature along its mode. DFT relaxations from its two sides gave the structures before and after it. Those could stop at 0.05 eV/Å, so either may be a shelf and no true minimum. It's the highest point of a path of several stages, not all of which DFT followed.", "top_above_the_reactants_eV": {"rev-vdW-DF2": 2.09, "r²SCAN+rVV10": 2.4, "optB88-vdW": 1.92, "RPBE": 1.88, "range": "0.52 eV, 25% of their mean size (0.48 eV without RPBE)"}, "reaction_energy_eV": {"rev-vdW-DF2": 0.88, "r²SCAN+rVV10": 1.03, "optB88-vdW": 0.86, "RPBE": 0.86, "range": "0.17 eV, 19% of their mean size (0.17 eV without RPBE)", "signs": "agree"}, "rates": {"about": "By transition-state theory, at kT/h over the highest in free energy of the top and the two sides, with no tunnelling, diffusion or count of equivalent paths. Where two fragments meet, a constant is per site, and is to be multiplied by both coverages. The adsorbate's atoms vibrate harmonically on a rigid slab, with imaginary modes and those under 50 cm⁻¹ raised to that, which understates the entropy of what is loosely bound.", "°C": [200, 300, 400], "forward": {"rev-vdW-DF2_zero_point_change_to_the_top_eV": 0.03, "rev-vdW-DF2_prefactor_over_the_top_at_300_°C_per_s": "1.7e+13", "log10_rate_constant_per_s": {"rev-vdW-DF2": [-9.3, -5.4, -2.6], "r²SCAN+rVV10": [-12.6, -8.1, -4.9], "optB88-vdW": [-7.5, -3.9, -1.3], "RPBE": [-7.1, -3.5, -1.0], "range": [5.5, 4.6, 3.9], "range_without_RPBE": [5.1, 4.2, 3.6]}}, "backward": {"rev-vdW-DF2_zero_point_change_to_the_top_eV": -0.04, "rev-vdW-DF2_prefactor_over_the_top_at_300_°C_per_s": "2.0e+13", "log10_rate_constant_per_s": {"rev-vdW-DF2": [0.7, 3.0, 4.6], "r²SCAN+rVV10": [-1.0, 1.6, 3.4], "optB88-vdW": [2.4, 4.4, 5.7], "RPBE": [2.9, 4.8, 6.1], "range": [3.9, 3.2, 2.7], "range_without_RPBE": [3.4, 2.8, 2.3]}}}, "in_rev-vdW-DF2": {"apart": {"Ru(tmm)*": "Ru to 4 Ru; C to 1 Ru; C to 3 Ru; C to 2 Ru", "O*": "O to 3 Ru", "Ru*": "Ru to 3 Ru", "CH2C(CH2)CH2O*": "C to 3 Ru (×2); C to 1 Ru; O to 2 Ru"}, "along_the_path": {"before": {"eV_against_the_top_on_the_structures_mesh": -0.43, "parting_Ru1–C9_Å": 2.08, "forming_C2–O12_Å": 2.83, "bonded": "Ru to 3 Ru; C to 2 Ru; H to 1 Ru; O to 3 Ru"}, "top": {"eV_against_the_top_on_the_structures_mesh": 0.0, "parting_Ru1–C9_Å": 2.11, "forming_C2–O12_Å": 1.89, "bonded": "Ru to 3 Ru; C to 2 Ru; H to 1 Ru; O to 3 Ru"}, "after": {"eV_against_the_top_on_the_structures_mesh": -0.86, "parting_Ru1–C9_Å": 2.06, "forming_C2–O12_Å": 1.42, "bonded": "Ru to 4 Ru; C to 1 Ru; C to 2 Ru; H to 1 Ru; O to 2 Ru"}}, "at_the_top": {"bonds_to_the_slab_Å": {"Ru1–Ru(s)": [2.38, 2.4, 2.48], "C6–Ru(s)": [2.3, 2.38], "H8–Ru(s)": [2.0], "O12–Ru(s)": [2.05, 2.12, 2.13]}, "own_bonds_Å": {"C2–C5": 1.41, "C5–C6": 1.46, "C6–H8": 1.14, "Ru1–C9": 2.11, "C5–C9": 1.45}, "bader_charge_e": -0.89, "bader_charges_e": {"Ru1": 0.09, "C2": 0.11, "C5": 0.01, "C6": -0.24, "C9": -0.19, "O12": -0.84}, "work_function_eV": {"clean": 5.3, "with_it": 4.3}, "d_band_centre_of_the_bonded_atoms_when_clean_eV": -1.46, "largest_move_of_a_slab_atom_Å": 0.18, "wavenumbers_cm-1": "431i 57 102 134 159 165 197 262 296 313 370 380 410 456 569 602 644 832 855 887 980 982 1014 1030 1137 1256 1308 1354 1397 1451 2491 2828 2922 2951 3036 3125", "structure_Å": "Ru1 0.00 0.00 1.80; C2 1.75 -3.25 3.17; H3 2.43 -4.07 3.40; H4 0.78 -3.30 3.67; C5 2.27 -2.00 2.79; C6 3.51 -2.06 2.00; H7 4.21 -2.83 2.36; H8 4.07 -1.06 2.03; C9 1.54 -0.77 3.02; H10 0.84 -0.86 3.88; H11 2.18 0.13 3.10; O12 1.39 -3.98 1.46; Ru(s) -1.36 -0.95 0.07; Ru(s) 0.12 1.63 0.07; Ru(s) 1.48 -0.86 0.00; Ru(s) 2.81 -3.17 0.12; Ru(s) 4.14 -0.88 0.03; Ru(s) 1.47 -5.55 0.03; Ru(s) 0.11 -3.27 0.03"}}, "run_times": ["a search for a fragment's poses with the learned potential PET-MAD (75 atoms): 240 s on 16 vCPUs (AMD EPYC).", "a search for a step's saddles with the learned potential PET-MAD (76 atoms): 2,649 s on 16 vCPUs (AMD EPYC).", "rev-vdW-DF2 search for a saddle and its ends in our DFT code, with the learned potential PET-MAD choosing the steps, 2 runs (76 atoms): 432 to 939 s each on 16 vCPUs (AMD EPYC).", "rev-vdW-DF2 relaxation of a slab in our DFT code (64 atoms): 29 s on 16 vCPUs (AMD EPYC).", "rev-vdW-DF2 single point on a slab in our DFT code, with a search for lower electronic states, 3 runs (64 to 76 atoms): 18 to 319 s each on 16 vCPUs (AMD EPYC).", "r²SCAN+rVV10 single point on a slab in our DFT code, with a search for lower electronic states, 2 runs (64 to 76 atoms): 115 to 142 s each on 16 vCPUs (AMD EPYC).", "optB88-vdW single point on a slab in our DFT code, with a search for lower electronic states, 2 runs (64 to 76 atoms): 35 to 47 s each on 16 vCPUs (AMD EPYC).", "RPBE single point on a slab in our DFT code, with a search for lower electronic states, 2 runs (64 to 76 atoms): 31 to 45 s each on 16 vCPUs (AMD EPYC).", "searches for saddles and their ends with a learned potential, and not DFT (76 atoms): 24 s on one shared H100.", "rev-vdW-DF2 force constants of an adsorbate by finite differences in our DFT code, 2 runs (76 atoms): 459 to 652 s each on 16 vCPUs (AMD EPYC)."]}